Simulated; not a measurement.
{"formula": "Rh3PtSn", "space_group": "P-1", "property": "orbital make-up of the electronic states", "method": {"name": "r²SCAN, with Löwdin's projections of the states", "program": "our DFT code", "known_error": "In our tests on 61 crystals, our DFT code and VASP agreed within 0.05 eV on a centre and 1 point on a share nine times in ten, but another choice of orbitals often changes a share by 10 to 60% of itself, and typically moves a centre by 0.1 eV, or by 0.3 for an early metal's d and 0.7 for a metal's p."}, "notes": ["Our DFT code projects the states on free atoms' orbitals, made orthogonal by Löwdin's method, and our own script averages over energy, so counts and shares are approximate.", "A shell's centre is the mean energy of the middle 80% of its filled states, over all its element's atoms, and its marks are the means around their 10% and 90% points. Its count includes its share of the bonds, so a formally empty shell has one too.", "Energies are from the Fermi level, and states are counted down to −12 eV, or −17 for Sn 5s and Sn 5p. A shell may have gaps between its marks, so its centre is a mean and needn't be a level. Weight in a distant band can pull a mark far out, and the centre too.", "Densities of states are of both spins, and are converged to about 5%, except beside narrow peaks and in dips. Those at the Fermi level are averaged over about 0.1 eV, so beside a steep edge they take in its tail.", "The rest of the states lies in shells that aren't named, such as most elements' outer s, or in no orbital, as between the atoms. Most metals' empty p shells aren't projected on, so their neighbours' counts and shares take in part of that weight.", "These states are calculated without spin–orbit coupling, which would split Pt 5d and Sn 5p.", "The remaining notes are on the crystal's structure and ground state.", "The magnetic orders were compared without spin–orbit coupling, which is strong on Rh, and can change which is lowest.", "r²SCAN can give a metal moments that are too large, or that the real one lacks, and can choose the wrong order."], "values": {"filled_shells": {"Rh 4d": {"electrons_per_atom": 8.3, "centre_eV": -2.59, "lower_mark_eV": -5.2, "upper_mark_eV": -0.6}, "Pt 5d": {"electrons_per_atom": 8.9, "centre_eV": -3.58, "lower_mark_eV": -5.5, "upper_mark_eV": -0.9}, "Sn 5s": {"electrons_per_atom": 1.3, "centre_eV": -8.54, "lower_mark_eV": -10.2, "upper_mark_eV": -2.8}, "Sn 5p": {"electrons_per_atom": 2.6, "centre_eV": -4.46, "lower_mark_eV": -6.8, "upper_mark_eV": -1.6}}, "states_at_the_fermi_level_per_eV_per_atom": 0.95, "mean_states_per_eV_per_atom_in_ranges_from_the_fermi_level": {"−1.5 to 0 eV": 1.34, "−0.3 to 0 eV": 1.03, "0 to 0.3 eV": 0.97, "0 to 1.5 eV": 0.59}, "shares_at_the_fermi_level_percent": {"Rh 4d": 72, "Pt 5d": 19, "Sn 5p": 3, "Sn 5s": 2, "the rest": 5}, "states_at_the_fermi_level_per_eV_per_atom_of_its_element": {"Rh 4d": 1.13, "Pt 5d": 0.91, "Sn 5s": 0.073, "Sn 5p": 0.13}}, "structure": {"cell": {"a": 4.724, "b": 5.513, "c": 6.354, "alpha": 76.38, "beta": 74.41, "gamma": 75.93}, "sites": [["Rh", "1a", 0, 0, 0], ["Rh", "1c", 0, 0.5, 0], ["Rh", "2i", 0.2016, 0.2922, 0.601], ["Rh", "2i", 0.404, 0.1135, 0.1958], ["Pt", "2i", 0.1895, 0.8053, 0.6158], ["Sn", "2i", 0.3899, 0.6155, 0.2155]], "relaxed_in": "r²SCAN", "starting_structure": "a calculated one from the Alexandria database"}, "ground_state": {"method": "r²SCAN", "program": "our DFT code", "energy_above_hull_meV_per_atom": 56, "magnetic_order": "ferromagnetic"}, "notes_on_the_results": {"notes": ["Within 1.5 eV of the Fermi level the density of states, per eV and atom and averaged over about 0.1 eV, is highest (1.69) at −1.15 eV. Within 1.5 eV of the Fermi level it is lowest (0.33) at +1.30 eV."]}, "run_times": {"this_property": ["Our DFT code, r²SCAN single point with density of states (10 atoms, 336 k-points, 2,145-point k-mesh for the density of states, spin-polarised): 5.1 min on 16 vCPUs (Intel Xeon)."]}}